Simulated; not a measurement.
{"kind": "the pinning of a ferroelectric domain wall by a point defect", "material": "Hf₀.₅Zr₀.₅O₂ (ordered, in planes that alternate along c)", "phase": "the polar orthorhombic phase (Pca2₁), with its long axis a, its polar and spacer layers of oxygen stacked along b, and its polar axis c. Its non-polar parent is taken as the cubic fluorite", "condition": "on its own relaxed lattice", "wall": "180° wall on (010), with the tetragonal pattern kept and the polar layers in register", "domains": "B is A under the operation (−a,b,−c) about a cation's site of the cubic fluorite. The tetragonal pattern is the oxygen columns' alternating shift along a.", "route": "As the wall moves, each oxygen stays within its own tetrahedron of cations.", "defect": "Al in place of Hf, with a charge of −1", "site": "at (0, 0, 0) of the non-polar parent's cell", "method": "Plane-wave PAW DFT at 0 K, with no applied field and no zero-point energy, in our DFT code, whose builds are named with the runs below. The main method is r²SCAN+rVV10, on whose forces the structures were relaxed. The periodic cell has 216 sites and two walls, and is 45 Å long. Its vectors are held at the clean cell's, midway through a step. The defect repeats every 7.3 Å along the wall, one to 53 Å², and every energy is for that area. A uniform background balances its charge, with no correction. Its images make a charged sheet, whose field can attract a wall that is more polarisable than a domain. One wall was put at 4 places, 5.0 Å apart. At each, the defect began on its own site, wherever the switching had carried that, and its diffusion wasn't searched. Deep in a domain the defect lies 13.9 Å or more from either wall. Each time DFT relaxed it, the learned potential PET-MAD then relaxed 11 shaken copies, and DFT tried the lowest other forms that it found, and those from the wall's other places, if any. PET-MAD also relaxed up to 8 starts each time with one nearby oxygen moved by about 1 Å. DFT tried up to three low forms from those, and any like forms from the other places, short of a hop, which lowered none of the structures. A wall's stated distance leaves out any slide or lean of under a fifth of a step. At its lowest place, the host's moves and any empty site count from a clean cell whose wall lies only about there, which can shift them by 0.1 Å or more. A climbing elastic band joins each place to the next. It began on the clean wall's path, and on another too where PET-MAD found a lower one from other orders of the moving rows. The values in r²SCAN, PBEsol, LDA and HSE06 are single points on the main method's structures, stretched to each one's own lattice, which tend to agree better than separate relaxations would. At this wall the LDA can favour the form halfway through a step, where it usually has no point. So its barriers, which count from a band's ends, can lie far under its highest climbs, as they did by 21 to 69% in three alloys that are rich in Zr. Our DFT code's energies are on a shifted 2×2×1 k-mesh, at a cutoff of 540 eV (510 in HSE06). Its search for lower electronic states was on for each of those points, which were closed shells, without spin.", "numerical_checks": "For 55 cases in AlN, GaN and ZnO, a cell of 1.5 or 2 times the area, with longer columns, changed 54 bindings by 0.012 eV on average (7% of their mean size, and 0.15 eV at most, though some under 0.04 eV rose by half or more), and one by 0.22 eV, or 46% (GaN's N vacancy with a charge of +3, which took another form in the wider cell). But the barrier through the defect, less the clean wall's, fell in 46 of the 47 that have one, on average by about 100% of its mean size, and in nine enough to change its sign. For three defects in PbTiO₃, at 2.25 times the area, those two changes were 27% and 87%. For six at HfO₂'s Pbca wall, at twice the area, they were 7% and 104%, and for a charged vacancy the second changed sign. At another of HfO₂'s (010) walls three bindings fell by 8 to 38%, most for a charged vacancy that had held the wall partway through a step. So barriers, and such bindings, hold only for the cell that is named. Other walls of fluorites, and the niobates, hadn't been compared so. In 16 cases VASP's bindings on the same structures differed by 4% on average. Three times as many shaken copies changed none of 15 defects in AlN, HfO₂ and PbTiO₃ by over 1 meV, but shakes can miss a lower form altogether. Only fluorites can have had such starts, and the method says if they did. ", "series": ["The 180° wall on (010), with the tetragonal pattern kept and the polar layers in register, moving so that each oxygen stays within its own tetrahedron of cations, in Hf₀.₅Zr₀.₅O₂ (ordered, in planes that alternate along c), on its own relaxed lattice, with a defect at (0, 0, 0) of the non-polar parent's cell, in a supercell of 216 sites, changing the defect", "The 180° wall on (010), with the tetragonal pattern kept and the polar layers in register, moving so that each oxygen stays within its own tetrahedron of cations, in Hf₀.₅Zr₀.₅O₂ (ordered, in planes that alternate along c), with Al in place of Hf, with a charge of −1, at (0, 0, 0) of the non-polar parent's cell, changing the biaxial strain", "The 180° wall on (010), with the tetragonal pattern kept and the polar layers in register, moving so that each oxygen stays within its own tetrahedron of cations, with Al in place of a cation, with a charge of −1, at (0, 0, 0) of the non-polar parent's cell, in a supercell of 216 sites, changing the crystal"], "lab_check": "No measured wall energy, barrier or binding energy was found for HfO₂ or ZrO₂, so these values are unchecked. Of the first twelve 180° walls calculated in Hf₀.₅Zr₀.₅O₂, the main method's lowest is the one that is locally Pbca, which is the one that has been imaged (PMC8814215). That is a weak test, since earlier calculations agree. A preprint's line scans find more La at two of HfO₂'s walls than in the domains (arXiv:2603.15041), and our mark, set beforehand, was that La paired with a vacancy binds by over 0.05 eV at more than half of the walls. It does so at four of the six that were calculated, one of them by only 0.07 eV, and the other two give no binding, since the vacancy hops. That too is weak, as it tests only a sign, and our rule for telling a hop was settled after those runs.", "doubts": ["Some of these results are doubtful; see the notes after them."], "frame": "The wall lies in the xy plane, with the domain A above it and B below, and a step moves it upwards, so that B grows. From the non-polar parent, A's cations are shifted against its anions towards +x, and B's towards −x, and at a 90° wall both towards +z as well. A row is a line of atoms along x.", "meanings": "The binding energy is how far the lowest of the wall's places lies below the defect deep in the domain that it prefers. It's about zero or negative for a defect that repels the wall. The highest climb is the largest rise from any place to a later one as the wall passes, where steps beyond those calculated are taken to have the clean barrier.", "binding_energy_eV": {"r²SCAN+rVV10": 0.382, "r²SCAN": 0.357, "PBEsol": 0.332, "LDA": 0.428, "HSE06": 0.336}, "energy_deep_in_B_less_that_deep_in_A_eV": {"r²SCAN+rVV10": 0.0, "r²SCAN": 0.0, "PBEsol": 0.0, "LDA": 0.0, "HSE06": 0.0}, "clean_wall's_barrier_eV": {"r²SCAN+rVV10": 0.141, "r²SCAN": 0.158, "PBEsol": 0.127, "LDA": 0.08, "HSE06": 0.145}, "highest_climb_to_pass_the_defect_upwards_and_downwards_eV": {"r²SCAN+rVV10": [0.523, 0.523], "r²SCAN": [0.515, 0.515], "PBEsol": [0.458, 0.458], "LDA": [0.507, 0.507], "HSE06": [0.481, 0.482]}, "agreement": "The methods agree on the sign of the defect's binding energy to the wall, and span 22% of the largest value. The methods agree on the sign of the highest climb to pass the defect, in the harder direction, less the clean wall's barrier, and span 22% of the largest value.", "as_the_wall_passes": {"states": ["defect deep in A", "wall 8.9 Å below the defect", "top of band 1", "wall 1.8 Å below the defect", "top of band 2", "wall 1.3 Å above the defect", "top of band 3", "wall 3.7 Å above the defect", "defect deep in B"], "energies_eV": {"r²SCAN+rVV10": [0.0, -0.021, 0.021, -0.382, -0.169, -0.249, -0.179, -0.22, 0.0], "r²SCAN": [0.0, -0.021, 0.039, -0.357, -0.161, -0.248, -0.176, -0.198, 0.0], "PBEsol": [0.0, -0.019, 0.016, -0.332, -0.136, -0.215, -0.14, -0.184, 0.0], "LDA": [0.0, -0.021, -0.032, -0.428, -0.178, -0.221, -0.164, -0.246, 0.0], "HSE06": [0.0, -0.021, 0.03, -0.336, -0.138, -0.235, -0.166, -0.187, 0.0]}}, "in_r²SCAN+rVV10": {"clean_wall_energy_mJ_per_m2": 368, "single_domain": {"lattice_Å": {"a": 5.251, "b": 5.039, "c": 5.063}, "change_of_polarisation_as_the_wall_passes_by_Berry_phases_µC_per_cm2": 107.8}, "deep_in_A": {"Al in place of Hf": {"distances_to_the_nearest_counter_ions_Å": [1.89, 1.91, 1.97, 1.99, 2.08, 2.1, 2.75, 3.31], "Bader_charge": 2.6}, "furthest_move_of_a_host_atom": "O, by 0.29 Å"}, "deep_in_B": {"Al in place of Hf": {"distances_to_the_nearest_counter_ions_Å": [1.89, 1.91, 1.97, 2.0, 2.08, 2.11, 2.75, 3.31], "Bader_charge": 2.6}, "furthest_move_of_a_host_atom": "O, by 0.29 Å"}, "at_the_lowest_of_the_wall's_places": {"Al in place of Hf": {"distances_to_the_nearest_counter_ions_Å": [1.83, 1.84, 1.85, 1.86, 2.53, 2.6, 2.6, 2.72], "Bader_charge": 2.58}, "furthest_move_of_a_host_atom": "O, by 0.28 Å"}}, "from_the_last_filled_level_to_the_first_empty_one_on_the_k-mesh_deep_in_A_deep_in_B_and_at_the_lowest_place_eV": {"about": "The charged sheet bends the bands across this cell, which can narrow these by 1 eV or more, and in a squat cell its images can widen them. So they're neither the crystal's gap nor a lone defect's level.", "r²SCAN+rVV10": [4.15, 4.15, 4.14], "HSE06": [5.21, 5.21, 5.2], "with_the_walls_and_no_defect": {"r²SCAN+rVV10": 4.5, "HSE06": 5.62}}, "structure_in_r²SCAN+rVV10": {"about": "The atoms within 3.9 Å of the defect at the lowest of the wall's places, in Å from it.", "atoms": ["Al 0.000 0.000 0.000", "O 1.005 -0.934 -1.206", "O -1.178 0.936 -1.061", "O -1.098 -1.050 1.050", "O 1.100 1.006 1.105", "O 1.420 -1.650 1.296", "O -1.418 1.539 1.546", "O 1.373 1.643 -1.480", "O -1.508 -1.725 -1.474", "Zr 2.423 -0.102 2.389", "Zr 2.409 -0.021 -2.459", "Zr -2.492 -0.134 2.404", "Hf -0.030 -2.510 2.407", "Zr -2.474 0.003 -2.471", "Zr -2.468 2.507 0.063", "Zr 2.523 2.537 -0.051", "Hf -0.021 -2.620 -2.500", "O 0.718 -0.748 3.483", "Hf -0.015 2.692 -2.511", "Hf -0.041 2.780 2.450", "Zr -2.540 -2.714 -0.051", "Zr 2.595 -2.744 0.063"]}, "notes_on_the_results": {"doubts": ["At 2 of its places the flat wall was no minimum, and all or part of it moved with no barrier.", "At its lowest place the wall is partway through a step. Holding it there costs more for a larger area, so the binding depends on the defects' spacing."]}, "run_times": ["r²SCAN+rVV10 relaxation of the unit cell in our DFT code, with starts or steps proposed by the learned potential PET-MAD, and its Berry phases (12 atoms): 55 s on 8 vCPUs (AMD EPYC).", "r²SCAN+rVV10 relaxations and elastic bands of a clean wall in our DFT code, with starts or steps proposed by the learned potential PET-MAD (108 atoms): 3,581 s on 8 vCPUs (AMD EPYC).", "r²SCAN+rVV10 single points in our DFT code, with a search for lower electronic states (108 atoms): 784 s on 8 vCPUs (AMD EPYC).", "r²SCAN+rVV10 relaxations and elastic bands of the clean wall in the defect's cell, in our DFT code, with starts or steps proposed by the learned potential PET-MAD (216 atoms): 1,965 s on 32 vCPUs (AMD EPYC).", "r²SCAN+rVV10 relaxations of the defect with the wall at one place, in our DFT code, with starts or steps proposed by the learned potential PET-MAD, 6 runs (216 atoms): 267 to 427 s each on 16 vCPUs (AMD EPYC).", "r²SCAN+rVV10 relaxations in our DFT code, where the defect's forms at the wall's places differed, from each other's (216 atoms): 3,317 s on 16 vCPUs (AMD EPYC).", "a search by the learned potential PET-MAD for forms of the defect with one anion moved far, and r²SCAN+rVV10 relaxations in our DFT code of any low ones, 6 runs (216 atoms): 92 to 631 s each on 16 vCPUs (AMD EPYC, Intel Xeon).", "r²SCAN+rVV10 elastic bands of one step of the wall, in our DFT code, with starts or steps proposed by the learned potential PET-MAD, 3 runs (216 atoms): 1,697 to 2,331 s each on 16 vCPUs (AMD EPYC).", "r²SCAN+rVV10 single points in our DFT code, with a search for lower electronic states, 2 runs (216 atoms): 1,004 to 2,626 s each on 16 vCPUs (AMD EPYC).", "r²SCAN relaxation of the unit cell in our DFT code, with starts or steps proposed by the learned potential PET-MAD, and its Berry phases (12 atoms): 61 s on 8 vCPUs (AMD EPYC).", "r²SCAN single points in our DFT code, with a search for lower electronic states, 2 runs (216 atoms): 987 to 2,542 s each on 16 vCPUs (AMD EPYC).", "PBEsol relaxation of the unit cell in our DFT code, with starts or steps proposed by the learned potential PET-MAD, and its Berry phases (12 atoms): 62 s on 8 vCPUs (AMD EPYC).", "PBEsol single points in our DFT code, with a search for lower electronic states, 2 runs (216 atoms): 329 to 765 s each on 16 vCPUs (AMD EPYC, Intel Xeon).", "LDA relaxation of the unit cell in our DFT code, with starts or steps proposed by the learned potential PET-MAD, and its Berry phases (12 atoms): 55 s on 8 vCPUs (AMD EPYC).", "LDA single points in our DFT code, with a search for lower electronic states, 2 runs (216 atoms): 239 to 623 s each on 16 vCPUs (AMD EPYC).", "HSE06 relaxation of the unit cell in our DFT code, with starts or steps proposed by the learned potential PET-MAD (12 atoms): 60 s on 8 vCPUs (AMD EPYC).", "HSE06 single points in our DFT code, with a search for lower electronic states, 2 runs (216 atoms): 147 to 256 s each on one H200."]}